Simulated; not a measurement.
{"formula": "MgPd2Al", "space_group": "Fm-3m", "property": "relaxed structure and formation energy", "method": {"name": "r²SCAN", "program": "dft", "known_error": "On alloys and other crystals with few anions or none in our tests, it missed measured formation enthalpies by 0.05 eV per atom and volumes by 1.5% on average. Its competing phases and elements may have used any of our builds. Put on one zero, their energies agreed within 0.13 meV per atom in nine of ten, but about one magnetic run in fifty ended in another state."}, "notes": ["A learned potential took the relaxation's first steps, and DFT finished it. No distortion of lower symmetry was looked for, except any that an order of spins or orbitals brings, so the crystal may be unstable against one.", "The hull is built from a list of measured and predicted phases of these elements, in the same method. Most of those were relaxed by a learned potential and then loosely by DFT, which in a few left the potential's cell as it was.", "In our tests the cohesive energies of 22 transition metals missed by 0.4 eV per atom on average, and a compound carries its elements' errors in proportion.", "The states at the Fermi level are averaged over about 0.1 eV.", "The formation energy is relative to hcp Mg, fcc Pd (ferromagnetic in r²SCAN, unlike the real metal; the moments lower that metal by about 10 meV per Pd atom) and fcc Al.", "The relaxed crystal is itself among the listed phases, one from the Materials Project."], "caution": "Some of these results are doubtful; see the notes after them.", "values": {"formation_energy_eV_per_atom": -0.833, "energy_above_hull_meV_per_atom": 0, "cohesive_energy_eV_per_atom": 4.21, "band_gap_eV": 0.0, "states_at_fermi_level_per_eV_per_atom": 0.36, "unenhanced_sommerfeld_coefficient_mJ_per_K2_per_mol_of_atoms": 0.84, "density_g_per_cm3": 7.4, "volume_Å3_per_atom": 14.82, "magnetic_order": "none", "dimensions_of_bonding": 3, "is_polar": false, "nearest_neighbours_Å": {"Mg–Pd": 2.68, "Pd–Al": 2.68}, "neighbours": {"Mg": "8 Pd at 2.68 Å and 6 Al at 3.09 Å", "Pd": "4 Al at 2.68 Å, 4 Mg at 2.68 Å and 6 Pd at 3.09 Å", "Al": "8 Pd at 2.68 Å and 6 Mg at 3.09 Å"}, "lowest_mixture_of_other_formulas": [{"formula": "MgPd3Al2", "space_group": "P4/mmm", "share_of_atoms": 0.5, "formation_energy_eV_per_atom": -0.864, "structure_is_from": "Alexandria"}, {"formula": "Mg2Pd3Al", "space_group": "Cmmm", "share_of_atoms": 0.5, "formation_energy_eV_per_atom": -0.799, "structure_is_from": "Alexandria"}], "energy_above_that_mixture_meV_per_atom": -2}, "structure": {"cell": {"a": 6.189}, "sites": [["Mg", "4a", 0, 0, 0], ["Pd", "8c", 0.25, 0.25, 0.25], ["Al", "4b", 0.5, 0.5, 0.5]], "relaxed_in": "r²SCAN", "before_relaxation": {"source": "a calculated one from the Open Quantum Materials Database", "space_group": "Fm-3m", "cell": {"a": 6.225}, "sites": [["Mg", "4a", 0, 0, 0], ["Pd", "8c", 0.25, 0.25, 0.25], ["Al", "4b", 0.5, 0.5, 0.5]]}}, "notes_on_the_results": {"notes": ["Another structure of this formula, one from Alexandria in space group P4/mmm, lies 5 meV per atom below the crystal, which counts as a tie, and has nearly the same volume.", "No lower state came from starting with parallel spins."]}, "run_times": {"relaxation_and_ground_state": ["The learned potential PET-MAD, first guess at the structure, which DFT may not use (4 atoms): 16 s on 4 vCPUs (Intel Xeon).", "r²SCAN single point, 4 runs (4 atoms): from 3 s (8×8×8 k-mesh, light settings) to 4 s (8×8×8 k-mesh, spin-polarised, light settings) on 4 vCPUs (AMD EPYC), summing to 15 s.", "r²SCAN relaxation, 2 runs (4 atoms): 6 s (9×9×9 k-mesh, 5 steps) and 8 s (15×15×15 k-mesh, 4 steps) on 4 vCPUs (AMD EPYC).", "r²SCAN single point with band energies (4 atoms, 9×9×9 k-mesh, bands at 132 k-points): 5 s on 4 vCPUs (AMD EPYC).", "Together these used 3.3 vCPU-minutes."]}}